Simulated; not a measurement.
{"formula": "Ti2Cr3Fe", "space_group": "R-3m", "property": "relaxed structure and formation energy", "method": {"name": "r²SCAN", "program": "dft", "known_error": "On magnetic metals in our tests, it missed measured formation enthalpies by 0.08 eV per atom and volumes by 2% on average. Its competing phases and elements may have used any of our builds. Put on one zero, their energies agreed within 0.13 meV per atom in nine of ten, but about one magnetic run in fifty ended in another state."}, "notes": ["A learned potential took the relaxation's first steps, and DFT finished it. No distortion of lower symmetry was looked for, except any that an order of spins or orbitals brings, so the crystal may be unstable against one.", "The hull is built from a list of measured and predicted phases of these elements, in the same method. Most of those were relaxed by a learned potential and then loosely by DFT, which in a few left the potential's cell as it was.", "In our tests the cohesive energies of 22 transition metals missed by 0.4 eV per atom on average, and a compound carries its elements' errors in proportion.", "The states at the Fermi level are averaged over about 0.1 eV.", "Our list of phases has no other structure of this formula, so none was compared.", "r²SCAN puts the magnetic metals Cr, Fe and Co too low in energy beside many of their compounds, so one that has been made can seem unstable, most of all where that element is among its competing phases. In our tests, the formation energies of CoSb, Co₂P, Zr₂Co, HfCo₂, FeGe, FeSi and Cr₃Si lay about 0.1 to 0.2 eV per atom above measured ones, but those of Pt's alloys with Cr or Fe (CrPt₃, FePt, FePt₃ and Fe₃Pt) lay about as far below.", "r²SCAN can give a metal moments that are too large, or that the real one lacks, and can choose the wrong order."], "caution": "Some of these results are doubtful; see the notes after them.", "structure": {"cell": {"a": 4.779, "c": 12.159}, "sites": [["Ti", "6c", 0, 0, 0.3746], ["Cr", "9d", 0.5, 0, 0.5], ["Fe", "3a", 0, 0, 0]], "relaxed_in": "r²SCAN", "before_relaxation": {"source": "a calculated one from the Alexandria database", "space_group": "R-3m", "cell": {"a": 4.765, "c": 12.013}, "sites": [["Ti", "6c", 0, 0, 0.3738], ["Cr", "9d", 0.5, 0, 0.5], ["Fe", "3a", 0, 0, 0]]}}, "values": {"formation_energy_eV_per_atom": 0.06, "energy_above_hull_meV_per_atom": 137, "cohesive_energy_eV_per_atom": 4.02, "band_gap_eV": 0.0, "states_at_fermi_level_per_eV_per_atom": 0.58, "unenhanced_sommerfeld_coefficient_mJ_per_K2_per_mol_of_atoms": 1.36, "density_g_per_cm3": 6.37, "volume_Å3_per_atom": 13.36, "magnetic_order": "ferrimagnetic", "kind_of_order_is_decided_in_this_method": false, "net_moment_μB_per_formula_unit": 1.97, "dimensions_of_bonding": 3, "is_polar": false, "nearest_neighbours_Å": {"Cr–Cr": 2.39, "Cr–Fe": 2.45, "Ti–Fe": 2.8}, "neighbours": {"Ti": "3 Fe at 2.80 Å, 9 Cr (6 at 2.83 and 3 at 2.88 Å) and 4 Ti (3 at 2.94 and 1 at 3.05 Å)", "Cr": "4 Cr at 2.39 Å, 2 Fe at 2.45 Å and 6 Ti (4 at 2.83 and 2 at 2.88 Å) [icosahedron]", "Fe": "6 Cr at 2.45 Å and 6 Ti at 2.80 Å [icosahedron]"}, "lowest_mixture_of_other_formulas": [{"formula": "Cr", "share_of_atoms": 0.5}, {"formula": "TiFe", "space_group": "Pm-3m", "share_of_atoms": 0.333, "formation_energy_eV_per_atom": -0.228, "structure_is_from": "the Materials Project"}, {"formula": "Ti", "share_of_atoms": 0.167}], "energy_above_that_mixture_meV_per_atom": 137}, "notes_on_the_results": {"notes": ["The formation energy is relative to ω-Ti (lower in r²SCAN than its usual form), antiferromagnetic bcc Cr and ferromagnetic bcc Fe.", "The magnetic order is undecided, since the lowest states are too close to rank with confidence.", "In its magnetic order, a distortion strains the crystal by up to 2.5%, which is averaged out in the structure that is given."]}, "run_times": {"relaxation_and_ground_state": ["The learned potential PET-OMat, first guess at the structure, which DFT may not use (6 atoms): 7 s on 4 vCPUs (Intel Xeon).", "r²SCAN single point, 10 runs: from 12 s (6 atoms, 9×9×9 k-mesh, light settings) to 46 s (12 atoms, 256 k-points, spin-polarised, light settings) on 4 vCPUs (Intel Xeon), summing to 3.5 min.", "r²SCAN single point, 13 runs (spin-polarised): from 10 s (6 atoms, 9×9×9 k-mesh, light settings) to 50 s (12 atoms, 350 k-points, light settings) on 16 vCPUs, summing to 4.4 min.", "r²SCAN relaxation, 7 runs (spin-polarised): from 8 s (6 atoms, 8×8×8 k-mesh, 5 steps) to 33 s (6 atoms, 8×8×8 k-mesh, 11 steps) on 16 vCPUs, summing to 2.2 min.", "r²SCAN single point, 2 runs (6 atoms, spin-polarised): 42 s (8×8×8 k-mesh, light settings) and 52 s (5×5×5 k-mesh) on 4 vCPUs (Intel Xeon).", "r²SCAN single point with band energies (6 atoms, 1,100 k-points, bands at 707 k-points, spin-polarised): 26 s on 16 vCPUs (Intel Xeon).", "Together these used 2.2 vCPU-hours."]}}